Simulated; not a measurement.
{"formula": "MgPd2Si2", "space_group": "Fmmm", "property": "electric field gradients and quadrupole couplings", "method": {"name": "r²SCAN", "program": "our DFT code", "known_error": "In our tests on 74 crystals, 83 quadrupole couplings of various elements lay typically 10% from the measured ones, and within 25% four times in five, though small ones can be far off."}, "notes": ["The gradients are for atoms at rest. Vzz is the tensor's principal value of largest size. A coupling is the size of eQVzz/h, for the isotope's tabulated quadrupole moment Q (Stone, IAEA, INDC(NDS)-0833, 2021).", "The gradient at Pd is what is left of large parts that cancel. In our repeats of gradients over 0.3 × 10²¹ V/m² that passed our other checks, our DFT code's and VASP's sizes differed by over a quarter at 3 of 36 sites of Pd and 12 of 55 of Pt."], "caution": "Some of these results are doubtful; see the notes after them.", "values": {"sites": {"Mg": {"Vzz_1e21_V_per_m2": 0.36, "asymmetry": 0.88, "Vzz_axis": "along b", "isotope": "25Mg", "quadrupole_coupling_size_MHz": 1.71, "highest_NQR_line_MHz": 0.461}, "Pd": {"Vzz_1e21_V_per_m2": -3.09, "asymmetry": 0.01, "isotope": "105Pd", "quadrupole_coupling_size_MHz": 49.3, "highest_NQR_line_MHz": 14.8}, "Si": {"Vzz_1e21_V_per_m2": -2.53, "asymmetry": 0.3}}}, "structure": {"cell": {"a": 5.63, "b": 5.983, "c": 9.698}, "sites": [["Mg", "4a", 0, 0, 0], ["Pd", "8f", 0.25, 0.25, 0.25], ["Si", "8i", 0, 0, 0.3834]], "relaxed_in": "r²SCAN", "starting_structure": "a calculated one from the Alexandria database"}, "ground_state": {"method": "r²SCAN", "program": "our DFT code", "energy_above_hull_meV_per_atom": 67, "magnetic_order": "none"}, "notes_on_the_results": {"notes": ["At Pd and Si, a coarser mesh of k-points may change the gradient by up to a quarter, or by 0.04 × 10²¹ V/m² where it is small.", "Where the asymmetry is near 1, Vzz's sign and axis say little."]}, "run_times": {"this_property": ["Our DFT code, r²SCAN single point with electric field gradients (5 atoms, 4,800 k-points): 12 s on 16 vCPUs (AMD EPYC).", "Our DFT code, r²SCAN single point with electric field gradients (5 atoms, 2,304 k-points): 20 s on 4 vCPUs (AMD EPYC).", "Together these used 4.5 vCPU-minutes."]}}